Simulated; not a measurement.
{"material": "Nb₂Se₃ on SiGe(001)", "family": "metallic compounds on silicon and germanium", "design": {"semiconductor": "SiGe", "face": "(001)", "contact": "Nb2Se3"}, "name": "Nb₂Se₃ on SiGe(001)", "semiconductor": "SiGe", "semiconductor_face": "(001)", "contact": "Nb2Se3", "contact_structure": "relaxed from COD 2107255", "contact_space_group": "P2_1/m", "spin": "none, so any magnetic order is left out", "terminating_element": null, "segregated_element": null, "method": "Periodic cells of alternating semiconductor and contact, each with two interfaces and its own orientation of the contact, which takes the strain. The learned potential PET-MAD chose each cell's endings and arrangement. Our DFT code then relaxed all but the semiconductor's middle in r²SCAN (with that build's own PAW datasets, at 480 eV). That build's own runs of the bulk crystals set its energies and levels against tables of the crystals' lattices, energies of formation and HSE06 band edges. Those tables and the comparison with measurements were made beforehand, with older builds of our DFT code. The potential searched the cell twice, on slabs with 6 and with 12 Å of the contact, and the first structure was kept unless the second was over 0.02 J/m² lower by that potential. A barrier joins r²SCAN's Fermi level to the bulk's HSE06 band edges through the electrostatic potential in that middle, with spin–orbit coupling in the valence edge. It and the interface energy are means of the cell's two interfaces. The interface energy is against the bulk semiconductor and the strained contact, whose strain energy is the learned potential's, at the chemical potentials given, which are in the middle of any range that is left free, and against the pure element for any added atoms. That with no reservoir has each cell at the potentials that favour it least, of those that the two crystals allow. A relaxation has settled once its forces are under 0.12 eV/Å and the next step promises under 0.03 eV, or once they are under 0.35 eV/Å and two steps have gained under 0.03 eV.", "check_against_measurements": {"summary": "This method failed its comparison with measurements on such contacts. Against published barriers of 12 compound contacts on Si and Ge, half of them sputtered nitrides and most with one reading, it was 0.30 eV off (root mean square). The difference between two contacts was 0.36 eV off, which is worse than the 0.26 eV of predicting none, and had the right sign in only 7 of 18 pairs that differ by 0.2 eV or more. Three of the nitrides, including the worst miss, had an amorphous layer at the interface, which the calculation lacks, but it fails without them too. SiGe and interface energies are unchecked. So these values are this method's, and aren't known to be a real contact's.", "properties": {}}, "notes": ["with one cell, the barrier is that of the arrangement found, and another search could give a different one", "every interface is clean and at 0 K; the search lets the outer 3 to 4 Å of each crystal mix, which for a reactive metal can take up most or all of the contact, as that may be only 11 Å thick", "the search is short and can miss the lowest arrangement, and the barriers have no image lowering or band bending", "the k-mesh is shifted to leave out the zone's centre, so states at a band's very edge aren't sampled; a negative barrier means that the Fermi level lies in the band, and its size is rough", "VASP supplied the band edges' small steps from the k-mesh to the true extrema, and the spin–orbit shift", "SiGe is an ordered crystal, which stands for the alloy with equal parts"], "electron_barrier_eV": 0.56, "hole_barrier_eV": 0.48, "hse06_band_gap_eV": 1.03, "interface_energy_J_per_m2": 0.8, "interface_energy_with_no_reservoir_J_per_m2": 1.32, "values_are": "means over the cells", "cells_without_a_result": 0, "barrier_standard_error_eV": 0.22, "barrier_standard_error_is": "from the difference between a cell's two interfaces", "chemical_potentials_against_the_elements_eV": {"Si": 0.01, "Ge": 0.01, "Nb": -1.25, "Se": -0.83}, "cells": [{"contact_face": "(001)", "contact_strains_percent": [6.9, -5.8], "area_angstrom2": 92.2, "formula": "Ge54Nb32Se55Si54", "electron_barrier_eV": 0.56, "hole_barrier_eV": 0.48, "interface_energy_J_per_m2": 0.8, "rough_electron_barriers_at_the_semiconductors_upper_and_lower_faces_from_the_field_in_its_middle_eV": [0.33, 0.78], "k_mesh": [4, 2, 1], "largest_force_eV_per_angstrom": 0.098, "relaxation_settled": true, "thickest_mixed_layer_angstrom": 0.0, "contact_atoms": 87, "contact_atoms_over_3.6_angstrom_from_the_semiconductors": 72, "structure_from_the_learned_potential": {"lattice_angstrom": [[7.841, 0.0, 0.0], [0.0, 11.762, 0.0], [-1.518, -1.137, 45.831]], "species": ["Se", "Se", "Se", "Se", "Se", "Se", "Se", "Se", "Nb", "Nb", "Nb", "Nb", "Se", "Se", "Se", "Se", "Se", "Se", "Se", "Si", "Si", "Si", "Si", "Si", "Si", "Ge", "Ge", "Ge", "Ge", "Ge", "Ge", "Si", "Si", "Si", "Si", "Si", "Si", "Ge", "Ge", "Ge", "Ge", "Ge", "Ge", "Si", "Si", "Si", "Si", "Si", "Si", "Ge", "Ge", "Ge", "Ge", "Ge", "Ge", "Si", "Si", "Si", "Si", "Si", "Si", "Ge", "Ge", "Ge", "Ge", "Ge", "Ge", "Si", "Si", "Si", "Si", "Si", "Si", "Ge", "Ge", "Ge", "Ge", "Ge", "Ge", "Si", "Si", "Si", "Si", "Si", "Si", "Ge", "Ge", "Ge", "Ge", "Ge", "Ge", "Si", "Si", "Si", "Si", "Si", "Si", "Ge", "Ge", "Ge", "Ge", "Ge", "Ge", "Si", "Si", "Si", "Si", "Si", "Si", "Ge", "Ge", "Ge", "Ge", "Ge", "Ge", "Si", "Si", "Si", "Si", "Si", "Si", "Ge", "Ge", "Ge", "Ge", "Ge", "Ge", "Se", "Se", "Se", "Se", "Se", "Se", "Se", "Se", "Nb", "Nb", "Nb", "Nb", "Nb", "Nb", "Nb", "Nb", "Se", "Se", "Se", "Se", "Se", "Se", "Se", "Se", "Nb", "Nb", "Nb", "Nb", "Se", "Se", "Se", "Se", "Se", "Se", "Se", "Se", "Nb", "Nb", "Nb", "Nb", "Se", "Se", "Se", "Se", "Se", "Se", "Se", "Se", "Nb", "Nb", "Nb", "Nb", "Nb", "Nb", "Nb", "Nb", "Se", "Se", "Se", "Se", "Se", "Se", "Se", "Se", "Nb", "Nb", "Nb", "Nb"], "cartesian_positions_angstrom": [[0.992, 9.148, -16.921], [7.054, 0.29, -16.651], [4.959, 3.184, -16.772], [1.263, 3.716, -16.476], [3.009, 0.721, -16.728], [3.143, 6.272, -16.504], [6.786, 6.55, -16.603], [5.073, 9.574, -16.334], [1.386, 11.206, -15.481], [7.096, 2.598, -15.485], [2.926, 8.607, -15.322], [5.228, 5.121, -15.214], [0.641, 7.766, -14.025], [7.293, 4.549, -13.773], [3.599, 3.879, -13.626], [0.995, 1.383, -13.696], [4.647, 7.475, -13.567], [2.607, 10.411, -13.423], [5.786, 0.17, -13.234], [7.697, 0.27, -11.964], [4.002, 11.565, -11.849], [0.977, 7.829, -11.808], [4.494, 3.904, -11.566], [3.412, 7.662, -11.637], [6.899, 4.042, -11.565], [0.198, 9.885, -10.663], [3.831, 1.871, -10.469], [7.816, 5.99, -10.448], [4.051, 9.663, -10.398], [7.665, 2.058, -10.396], [3.895, 5.81, -10.246], [6.07, 9.768, -9.134], [1.867, 1.987, -9.09], [2.036, 9.868, -9.078], [5.754, 1.903, -8.979], [1.884, 5.805, -8.976], [5.901, 5.989, -8.965], [1.96, 7.86, -7.68], [1.961, 0.033, -7.656], [5.908, 11.695, -7.646], [5.852, 3.937, -7.648], [1.918, 3.878, -7.593], [5.934, 7.912, -7.591], [3.93, -0.007, -6.261], [3.907, 3.923, -6.24], [3.921, 7.862, -6.264], [0.013, -0.003, -6.246], [-0.045, 3.906, -6.234], [0.043, 7.852, -6.231], [3.921, 1.96, -4.852], [3.921, 5.881, -4.852], [3.921, 9.802, -4.852], [0.0, 1.96, -4.852], [0.0, 5.881, -4.852], [0.0, 9.802, -4.852], [5.881, 9.802, -3.465], [5.881, 1.96, -3.465], [5.881, 5.881, -3.465], [1.96, 9.802, -3.465], [1.96, 1.96, -3.465], [1.96, 5.881, -3.465], [5.881, 0.0, -2.079], [5.881, 3.921, -2.079], [5.881, 7.841, -2.079], [1.96, 0.0, -2.079], [1.96, 3.921, -2.079], [1.96, 7.841, -2.079], [0.0, 7.841, -0.693], [0.0, 0.0, -0.693], [0.0, 3.921, -0.693], [3.921, 7.841, -0.693], [3.921, 0.0, -0.693], [3.921, 3.921, -0.693], [0.0, 9.802, 0.693], [0.0, 1.96, 0.693], [0.0, 5.881, 0.693], [3.921, 9.802, 0.693], [3.921, 1.96, 0.693], [3.921, 5.881, 0.693], [1.96, 5.881, 2.079], [1.96, 9.802, 2.079], [1.96, 1.96, 2.079], [5.881, 5.881, 2.079], [5.881, 9.802, 2.079], [5.881, 1.96, 2.079], [1.96, 7.841, 3.465], [1.96, 0.0, 3.465], [1.96, 3.921, 3.465], [5.881, 7.841, 3.465], [5.881, 0.0, 3.465], [5.881, 3.921, 3.465], [3.921, 3.921, 4.852], [3.921, 7.841, 4.852], [3.921, 0.0, 4.852], [7.841, 3.921, 4.852], [7.841, 7.841, 4.852], [7.841, 0.0, 4.852], [3.935, 5.885, 6.263], [3.922, 9.788, 6.266], [3.93, 1.968, 6.22], [7.817, 5.9, 6.252], [7.831, 9.785, 6.254], [7.846, 1.952, 6.21], [1.96, 2.026, 7.576], [5.896, 1.891, 7.594], [1.945, 5.936, 7.617], [1.943, 9.733, 7.651], [5.886, 9.786, 7.683], [5.884, 5.89, 7.709], [2.0, 0.026, 8.856], [5.984, 3.814, 8.97], [1.925, 4.0, 8.988], [5.918, 11.752, 9.083], [5.804, 7.882, 9.157], [1.887, 7.782, 9.154], [3.974, 3.9, 10.224], [3.87, 11.701, 10.358], [0.142, 0.102, 10.348], [0.027, 3.899, 10.517], [7.739, 7.769, 10.602], [3.824, 7.868, 10.627], [3.472, 1.964, 11.501], [0.564, 9.881, 11.552], [4.469, 5.764, 11.614], [0.932, 1.975, 11.701], [3.102, 9.913, 11.816], [7.006, 5.734, 11.863], [5.023, 1.889, 13.673], [7.162, 10.631, 13.638], [3.261, 4.95, 13.687], [1.25, 7.801, 13.904], [3.219, 10.679, 14.21], [1.09, 1.988, 14.162], [7.16, 5.013, 14.29], [5.19, 7.852, 14.267], [5.548, 0.032, 15.382], [3.573, 3.068, 15.452], [1.735, 5.915, 15.543], [6.704, 2.638, 15.502], [0.78, 11.541, 15.52], [7.39, 8.964, 15.554], [3.013, 8.412, 15.625], [4.795, 5.703, 15.627], [3.327, 0.8, 16.917], [1.304, 3.644, 16.943], [5.211, 9.597, 17.008], [7.292, 6.69, 17.071], [7.115, 0.854, 17.303], [1.331, 9.704, 17.246], [5.212, 3.792, 17.288], [3.305, 6.697, 17.471], [5.296, 11.371, 18.945], [7.032, 8.837, 18.77], [3.071, 2.915, 18.758], [1.387, 5.43, 18.911], [1.5, 1.52, 20.074], [3.215, 10.269, 19.864], [7.128, 4.385, 19.864], [5.442, 7.43, 20.07], [5.136, 1.892, 20.126], [7.35, 10.806, 20.327], [3.426, 4.866, 20.337], [1.237, 7.747, 20.112], [1.327, 3.808, 21.288], [3.569, 0.471, 21.425], [7.496, 6.355, 21.41], [5.262, 9.712, 21.291], [7.268, 2.529, 22.812], [1.416, 11.312, 22.856], [5.338, 5.428, 22.844], [3.366, 8.396, 22.798], [3.291, 2.598, 23.217], [5.309, 11.467, 23.262], [1.379, 5.579, 23.252], [7.227, 8.47, 23.198], [7.738, 0.729, 24.583], [1.888, 9.507, 24.604], [5.786, 3.644, 24.619], [3.833, 6.592, 24.579], [1.011, 3.315, 24.692], [3.0, 0.336, 24.706], [6.9, 6.23, 24.713], [4.96, 9.17, 24.674], [5.42, 1.363, 26.04], [7.445, 10.227, 26.063], [3.505, 4.358, 26.115], [1.526, 7.224, 26.034], [1.477, 1.512, 26.436], [3.485, 10.291, 26.47], [7.377, 4.436, 26.494], [5.374, 7.392, 26.458], [7.152, 0.577, 27.859], [1.598, 8.995, 27.953], [5.488, 3.129, 27.991], [3.192, 6.46, 27.941]]}, "structure_relaxed_in_r2scan": {"lattice_angstrom": [[7.841, 0.0, 0.0], [0.0, 11.762, 0.0], [-1.341, -1.062, 45.702]], "species": ["Se", "Se", "Se", "Se", "Se", "Se", "Se", "Se", "Nb", "Nb", "Nb", "Nb", "Se", "Se", "Se", "Se", "Se", "Se", "Se", "Si", "Si", "Si", "Si", "Si", "Si", "Ge", "Ge", "Ge", "Ge", "Ge", "Ge", "Si", "Si", "Si", "Si", "Si", "Si", "Ge", "Ge", "Ge", "Ge", "Ge", "Ge", "Si", "Si", "Si", "Si", "Si", "Si", "Ge", "Ge", "Ge", "Ge", "Ge", "Ge", "Si", "Si", "Si", "Si", "Si", "Si", "Ge", "Ge", "Ge", "Ge", "Ge", "Ge", "Si", "Si", "Si", "Si", "Si", "Si", "Ge", "Ge", "Ge", "Ge", "Ge", "Ge", "Si", "Si", "Si", "Si", "Si", "Si", "Ge", "Ge", "Ge", "Ge", "Ge", "Ge", "Si", "Si", "Si", "Si", "Si", "Si", "Ge", "Ge", "Ge", "Ge", "Ge", "Ge", "Si", "Si", "Si", "Si", "Si", "Si", "Ge", "Ge", "Ge", "Ge", "Ge", "Ge", "Si", "Si", "Si", "Si", "Si", "Si", "Ge", "Ge", "Ge", "Ge", "Ge", "Ge", "Se", "Se", "Se", "Se", "Se", "Se", "Se", "Se", "Nb", "Nb", "Nb", "Nb", "Nb", "Nb", "Nb", "Nb", "Se", "Se", "Se", "Se", "Se", "Se", "Se", "Se", "Nb", "Nb", "Nb", "Nb", "Se", "Se", "Se", "Se", "Se", "Se", "Se", "Se", "Nb", "Nb", "Nb", "Nb", "Se", "Se", "Se", "Se", "Se", "Se", "Se", "Se", "Nb", "Nb", "Nb", "Nb", "Nb", "Nb", "Nb", "Nb", "Se", "Se", "Se", "Se", "Se", "Se", "Se", "Se", "Nb", "Nb", "Nb", "Nb"], "cartesian_positions_angstrom": [[0.994, 9.153, -16.835], [7.05, 0.198, -16.693], [5.052, 3.175, -16.578], [1.295, 3.633, -16.377], [3.072, 0.674, -16.643], [3.061, 6.248, -16.532], [6.797, 6.485, -16.508], [5.104, 9.513, -16.228], [1.384, 11.24, -15.438], [7.225, 2.385, -15.418], [2.945, 8.558, -15.298], [5.047, 5.303, -15.17], [0.754, 7.61, -13.995], [7.19, 4.506, -13.786], [3.466, 4.079, -13.536], [1.096, 1.401, -13.595], [4.742, 7.535, -13.486], [2.55, 10.35, -13.344], [5.798, 0.139, -13.283], [7.678, 0.244, -11.949], [4.005, 11.575, -11.866], [0.995, 7.791, -11.775], [4.468, 3.93, -11.525], [3.416, 7.673, -11.58], [6.87, 4.026, -11.57], [0.19, 9.858, -10.66], [3.834, 1.868, -10.474], [7.829, 5.962, -10.45], [4.056, 9.684, -10.387], [7.656, 2.047, -10.405], [3.912, 5.825, -10.192], [6.067, 9.771, -9.108], [1.868, 1.98, -9.085], [2.028, 9.879, -9.072], [5.759, 1.896, -8.969], [1.888, 5.785, -8.955], [5.929, 5.994, -8.942], [1.949, 7.858, -7.695], [1.95, 0.032, -7.649], [5.904, 11.7, -7.635], [5.861, 3.937, -7.649], [1.925, 3.866, -7.579], [5.931, 7.91, -7.573], [3.923, -0.006, -6.256], [3.914, 3.921, -6.238], [3.912, 7.86, -6.264], [0.007, -0.004, -6.237], [-0.038, 3.898, -6.227], [0.043, 7.855, -6.224], [3.921, 1.96, -4.852], [3.921, 5.881, -4.852], [3.921, 9.802, -4.852], [0.0, 1.96, -4.852], [0.0, 5.881, -4.852], [0.0, 9.802, -4.852], [5.881, 9.802, -3.465], [5.881, 1.96, -3.465], [5.881, 5.881, -3.465], [1.96, 9.802, -3.465], [1.96, 1.96, -3.465], [1.96, 5.881, -3.465], [5.881, 0.0, -2.079], [5.881, 3.921, -2.079], [5.881, 7.841, -2.079], [1.96, 0.0, -2.079], [1.96, 3.921, -2.079], [1.96, 7.841, -2.079], [0.0, 7.841, -0.693], [0.0, 0.0, -0.693], [0.0, 3.921, -0.693], [3.921, 7.841, -0.693], [3.921, 0.0, -0.693], [3.921, 3.921, -0.693], [0.0, 9.802, 0.693], [0.0, 1.96, 0.693], [0.0, 5.881, 0.693], [3.921, 9.802, 0.693], [3.921, 1.96, 0.693], [3.921, 5.881, 0.693], [1.96, 5.881, 2.079], [1.96, 9.802, 2.079], [1.96, 1.96, 2.079], [5.881, 5.881, 2.079], [5.881, 9.802, 2.079], [5.881, 1.96, 2.079], [1.96, 7.841, 3.465], [1.96, 0.0, 3.465], [1.96, 3.921, 3.465], [5.881, 7.841, 3.465], [5.881, 0.0, 3.465], [5.881, 3.921, 3.465], [3.921, 3.921, 4.852], [3.921, 7.841, 4.852], [3.921, 0.0, 4.852], [7.841, 3.921, 4.852], [7.841, 7.841, 4.852], [7.841, 0.0, 4.852], [3.944, 5.88, 6.26], [3.919, 9.791, 6.264], [3.921, 1.972, 6.223], [7.81, 5.899, 6.251], [7.833, 9.785, 6.249], [7.837, 1.956, 6.213], [1.952, 2.024, 7.581], [5.886, 1.915, 7.596], [1.95, 5.917, 7.592], [1.94, 9.734, 7.65], [5.888, 9.802, 7.67], [5.882, 5.897, 7.715], [1.977, 0.028, 8.855], [5.975, 3.83, 8.99], [1.926, 3.997, 8.991], [5.916, 11.769, 9.072], [5.804, 7.894, 9.141], [1.895, 7.765, 9.125], [3.966, 3.934, 10.25], [3.864, 11.71, 10.331], [0.127, 0.088, 10.36], [0.032, 3.912, 10.519], [7.747, 7.766, 10.559], [3.822, 7.858, 10.596], [3.44, 1.972, 11.466], [0.575, 9.856, 11.541], [4.466, 5.79, 11.67], [0.911, 1.968, 11.717], [3.097, 9.91, 11.762], [7.008, 5.764, 11.848], [5.079, 1.873, 13.525], [7.22, 10.596, 13.643], [3.256, 4.938, 13.726], [1.297, 7.778, 13.784], [3.266, 10.687, 14.123], [1.128, 1.964, 14.142], [7.215, 5.016, 14.245], [5.235, 7.82, 14.252], [5.573, 0.065, 15.317], [3.715, 3.022, 15.411], [1.731, 6.017, 15.538], [6.713, 2.688, 15.432], [0.951, 11.413, 15.468], [7.557, 8.887, 15.52], [2.985, 8.478, 15.603], [4.905, 5.633, 15.597], [3.434, 0.778, 16.861], [1.447, 3.671, 16.912], [5.333, 9.612, 16.924], [7.378, 6.661, 17.056], [7.213, 0.837, 17.174], [1.427, 9.686, 17.306], [5.32, 3.768, 17.294], [3.412, 6.705, 17.401], [5.38, 11.385, 18.881], [7.125, 8.801, 18.738], [3.2, 2.89, 18.745], [1.478, 5.462, 18.877], [1.556, 1.49, 19.973], [3.34, 10.249, 19.821], [7.243, 4.375, 19.827], [5.494, 7.392, 19.991], [5.287, 1.889, 20.111], [7.419, 10.803, 20.257], [3.507, 4.872, 20.276], [1.364, 7.754, 20.114], [1.437, 3.765, 21.212], [3.642, 0.491, 21.341], [7.559, 6.369, 21.352], [5.373, 9.669, 21.213], [7.368, 2.554, 22.774], [1.507, 11.33, 22.777], [5.424, 5.45, 22.799], [3.452, 8.411, 22.761], [3.417, 2.584, 23.142], [5.42, 11.447, 23.165], [1.492, 5.561, 23.171], [7.347, 8.459, 23.14], [7.884, 0.762, 24.538], [1.966, 9.553, 24.557], [5.885, 3.681, 24.581], [3.937, 6.627, 24.548], [1.22, 3.287, 24.598], [3.153, 0.315, 24.611], [7.062, 6.214, 24.637], [5.144, 9.144, 24.586], [5.572, 1.381, 25.962], [7.607, 10.264, 25.994], [3.688, 4.374, 26.068], [1.661, 7.263, 25.967], [1.693, 1.511, 26.378], [3.671, 10.277, 26.375], [7.574, 4.415, 26.4], [5.562, 7.38, 26.396], [7.363, 0.652, 27.757], [1.818, 9.005, 27.902], [5.73, 3.102, 27.902], [3.413, 6.539, 27.829]]}}], "notes_on_the_results": {"notes": ["the search could add or remove atoms at the chemical potentials given, as if from a reservoir, and the interface energy includes what that gained; had the two crystals been their only source, with pure elements left over, the same cells would give 1.32 J/m², or less if those elements reacted in turn"]}, "run_times": ["structure search with the learned potential PET-MAD (202 atoms): 775 s on 16 vCPUs (AMD EPYC).", "structure search with the learned potential PET-MAD (195 atoms): 887 s on 16 vCPUs (Intel Xeon).", "r²SCAN relaxation of a contact's cell in our DFT code (195 atoms): 1,049 s on 32 vCPUs (Intel Xeon).", "r²SCAN single point of a contact's cell in our DFT code (195 atoms): 91 s on 32 vCPUs (AMD EPYC).", "r²SCAN single point of the bulk semiconductor in our DFT code (2 atoms): 9 s on 16 vCPUs (Intel Xeon).", "r²SCAN single points of the bulk references in our DFT code, 4 runs (1 to 10 atoms): 4 to 12 s each on 8 vCPUs (AMD EPYC, Intel Xeon).", "r²SCAN single points of the bulk references in our DFT code, 2 runs (2 atoms): 3 to 4 s each on 16 vCPUs (AMD EPYC)."]}